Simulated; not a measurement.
{"formula": "Sc8PtZn2", "space_group": "C2/m", "property": "plasma frequency and Fermi velocity", "method": {"name": "r²SCAN", "program": "The DFT code and BoltzTraP2 26.3.1", "known_error": "In our tests on 28 metals, its plasma frequencies missed the measured ones by 13% in the median and were mostly too high, most of all in the magnets Fe and FeSn, at 1.7 and 2.6 times the measured."}, "notes": ["BoltzTraP2 interpolated the bands from 684 irreducible k-points. The sums over the Fermi surface are at 300 K, without spin–orbit coupling. The plasma frequency is Drude's, unscreened. All electrons are taken to have one mean free path λ, which isn't calculated. Correlations that make electrons heavier are left out.", "These are the figures of the magnetic order that is given, and can change much with that order."], "caution": "The crystal's structure or ground state is in some doubt; see the notes after the results.", "structure": {"cell": {"a": 16.175, "b": 4.796, "c": 6.408, "beta": 110.46}, "sites": [["Sc", "4i", 0.0922, 0, 0.446], ["Sc", "4i", 0.1648, 0, 0.9681], ["Sc", "4i", 0.3028, 0, 0.6966], ["Sc", "4i", 0.4768, 0, 0.2197], ["Pt", "2a", 0, 0, 0], ["Zn", "4i", 0.3221, 0, 0.2991]], "relaxed_in": "r²SCAN", "starting_structure": "a calculated one from the Alexandria database"}, "values": {"plasma_frequency_eV": 1.88, "rms_fermi_velocity_1e5_m_per_s": 1.87, "resistivity_times_mean_free_path_1e-16_ohm_m2": 27.7, "lowest_plasma_frequency_eV": 1.71, "highest_plasma_frequency_eV": 2.15, "resistivity_times_mean_free_path_along_best_axis_1e-16_ohm_m2": 22.5, "resistivity_times_mean_free_path_along_worst_axis_1e-16_ohm_m2": 32.3, "spin_polarisation_of_current_percent": -4}, "ground_state": {"method": "r²SCAN", "program": "dft", "energy_above_hull_meV_per_atom": 62, "magnetic_order": "ferromagnetic", "kind_of_order_is_decided_in_this_method": false}, "notes_on_the_results": {"notes": ["The plasma frequency is 2.15 eV at 26° from [10−1], 1.75 at 23° from [101] and 1.71 along b, with a root mean square of 1.88.", "The resistivity times λ is 22.5 × 10⁻¹⁶ Ω m² at 17° from [10−1], 30.3 at 31° from [101] and 32.3 along b, with a harmonic mean of 27.7.", "The mean plasma frequency is 1.30 eV for the majority spin and 1.36 eV for the minority spin, which add in squares. In these sums the two spins have 0.39 and 0.43 states per eV and atom, with root-mean-square velocities of 1.86 and 1.87 × 10⁵ m/s. With one relaxation time, the current's spin polarisation is 4%, in favour of the minority spin.", "The remaining notes are on the crystal's structure and ground state.", "The magnetic order is undecided, since the lowest states are too close to rank with confidence. DFT often gives a metal weak moments that the real one lacks, so this one's may not be real."]}, "run_times": {"this_property": ["r²SCAN single point with band energies, 5 runs (11 atoms, 384 k-points, spin-polarised): from 49 s (bands at 257 k-points) to 73 s (bands at 684 k-points) on 16 vCPUs (AMD EPYC), summing to 4.9 min.", "BoltzTraP2, band interpolation and Boltzmann transport, 3 runs (11 atoms): from 4 s (14 bands, 94 irreducible k-points) to 9 s (15 bands, 684 irreducible k-points) on 4 vCPUs (AMD EPYC), summing to 18 s.", "Together these used 79 vCPU-minutes."]}}